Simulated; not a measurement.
{"formula": "TlTiVCl6", "space_group": "C2/c", "property": "refractive index and optical absorption", "method": {"name": "r²SCAN+U+rVV10 by independent particles, moved to HSE06's gap, without excitons, local fields, phonons or spin–orbit coupling", "program": "dft", "known_error": "We have no test on magnets, and in our tests on 54 other crystals with direct gaps over 1.2 eV, it missed the refractive index measured below the gap by 3% on average."}, "notes": ["In a magnet one shift for all transitions is crude, and those within an ion's own shell, which colour many such crystals, are missing. If p, d or f levels of Tl form a band edge, spin–orbit coupling mixes them, which can brighten a weak or forbidden transition, though not one that parity forbids.", "HSE06 can hold up moments and open a false gap in a compound that is really a metal, as many with one d electron or a mixed valence are.", "The onsets share the error of HSE06's gap. In our tests on 44 magnetic insulators of 3d metals, HSE06 missed the measured gap, mostly an edge of absorption, by 0.7 eV on average, and was usually too wide.", "The remaining notes are on the crystal's structure and ground state.", "The crystal's structure is within 0.1 Å of space group P-31c.", "In our tests on five chlorides and bromides, the gap in r²SCAN with a U was up to 1.5 eV too narrow.", "r²SCAN+U+rVV10 can choose the wrong magnetic order, or give one to a crystal that really has none.", "With a U, an order of the d orbitals can distort a crystal far more than it really does."], "values": {"refractive_index_at_long_wavelengths": 1.88, "electronic_permittivity": 3.52, "refractive_index_at_589_nm": 1.99, "refractive_index_at_589_nm_by_polarisation": {"at 12° from c": 1.95, "along b": 1.96, "at 12° from a": 2.06}, "birefringence_at_long_wavelengths": 0.023, "birefringence_at_589_nm": 0.106, "abbe_number": null, "onset_of_direct_absorption_at_1_per_μm_eV": 2.28, "onset_above_band_gap_eV": 0.06, "onset_of_direct_absorption_at_10_per_μm_eV": 2.35, "direct_absorption_at_589_nm_per_μm": 0, "efficiency_of_an_ideal_solar_cell_0.5_μm_thick_by_direct_absorption_percent": 9.2}, "structure": {"cell": {"a": 6.391, "b": 11.062, "c": 13.928, "beta": 90.04}, "sites": [["Tl", "4a", 0, 0, 0], ["Ti", "4e", 0, 0.3342, 0.25], ["V", "4e", 0, 0.6686, 0.25], ["Cl", "8f", 0.1322, 0.4985, 0.35], ["Cl", "8f", 0.1786, 0.1865, 0.3497], ["Cl", "8f", 0.188, 0.1831, 0.8517]], "relaxed_in": "r²SCAN+U+rVV10 (U = 1.4 eV on Ti and 1 eV on V)", "starting_structure": "a calculated one from the Alexandria database"}, "ground_state": {"method": "r²SCAN+U+rVV10", "program": "dft", "energy_above_hull_meV_per_atom": 28, "magnetic_order": "antiferromagnetic"}, "notes_on_the_results": {"notes": ["Every transition is moved up by 0.98 eV, which makes the least direct gap 2.25 eV, as in HSE06. The band gap in HSE06 is 2.23 eV, and without phonons nothing is absorbed between the two.", "The transition across r²SCAN+U+rVV10's least direct gap is forbidden or nearly so: its Kane energy 2|p|²/m is under 0.01 eV. No transition at that point up to 3.0 eV higher has a mean Kane energy of 1 eV.", "The polarisations' onsets lie close together: their spread, from where one reaches 1 per μm to where all do, is 0.03 eV.", "Up to 9 eV, the mean ε₂, smoothed by 0.1 eV, has 8 peaks, of which the lowest in energy and the most prominent are 0.90 at 2.4 eV, 0.90 at 4.3 eV, 5.0 at 7.1 eV and 4.3 at 8.0 eV.", "The mean index doesn't rise from 656 nm to 486, where it is 1.95 and 1.73, so it has no Abbe number.", "Sunlight (AM1.5G) offers 10.2 mA/cm² above the band gap of 2.23 eV, of which a film 500 nm thick on a mirror, with no reflection at its front, absorbs 5.2. With only the radiative loss of a perfect absorber with that gap, a film's efficiency would be 9.2%.", "The remaining notes are on the crystal's structure and ground state.", "The crystal's relaxation began in space group P-31c with 18 atoms in the primitive cell, and didn't keep that symmetry."]}, "run_times": {"this_property": ["HSE06 single point with band energies (36 atoms, 6 k-points, bands at 7 k-points, spin-polarised): 3.7 min on 32 vCPUs (Intel Xeon).", "r²SCAN+U+rVV10 single point with independent-particle optics (36 atoms, 48 k-points, 12-point k-mesh for the optics, 375 bands, k·p interpolation between the k-points, spin-polarised): 7.2 min on 16 vCPUs (Intel Xeon).", "r²SCAN+U+rVV10 single point with independent-particle optics (36 atoms, 48 k-points, 1 k-point for the optics, 95 empty bands, spin-polarised): 3.0 min on 16 vCPUs (Intel Xeon).", "Together these used 4.7 vCPU-hours."]}}